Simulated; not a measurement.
{"formula": "V2Ru3Ga", "space_group": "P4/mmm", "property": "plasma frequency and Fermi velocity", "method": {"name": "r²SCAN", "program": "The DFT code and BoltzTraP2 26.3.1", "known_error": "In our tests on 28 metals, its plasma frequencies missed the measured ones by 13% in the median and were mostly too high, most of all in the magnets Fe and FeSn, at 1.7 and 2.6 times the measured."}, "notes": ["BoltzTraP2 interpolated the bands from 234 irreducible k-points. The sums over the Fermi surface are at 300 K, without spin–orbit coupling. The plasma frequency is Drude's, unscreened. All electrons are taken to have one mean free path λ, which isn't calculated. Correlations that make electrons heavier are left out.", "These are the figures of the magnetic order that is given, and can change much with that order."], "caution": "The crystal's structure or ground state is in some doubt; see the notes after the results.", "values": {"plasma_frequency_eV": 3.97, "rms_fermi_velocity_1e5_m_per_s": 3.57, "resistivity_times_mean_free_path_1e-16_ohm_m2": 12.8, "lowest_plasma_frequency_eV": 1.34, "highest_plasma_frequency_eV": 4.77, "resistivity_times_mean_free_path_along_best_axis_1e-16_ohm_m2": 9.02, "resistivity_times_mean_free_path_along_worst_axis_1e-16_ohm_m2": 79.8, "spin_polarisation_of_current_percent": 15}, "structure": {"cell": {"a": 2.992, "c": 8.963}, "sites": [["V", "2g", 0, 0, 0.1693], ["Ru", "1c", 0.5, 0.5, 0], ["Ru", "2h", 0.5, 0.5, 0.3283], ["Ga", "1b", 0, 0, 0.5]], "relaxed_in": "r²SCAN", "starting_structure": "a calculated one from the Alexandria database"}, "ground_state": {"method": "r²SCAN", "program": "dft", "energy_above_hull_meV_per_atom": 43, "magnetic_order": "ferromagnetic", "kind_of_order_is_decided_in_this_method": false}, "notes_on_the_results": {"notes": ["The plasma frequency is 4.77 eV in the ab plane and 1.34 along c, with a root mean square of 3.97.", "The resistivity times λ is 9.02 × 10⁻¹⁶ Ω m² in the ab plane and 79.8 along c, with a harmonic mean of 12.8.", "The mean plasma frequency is 3.01 eV for the majority spin and 2.58 eV for the minority spin, which add in squares. In these sums the two spins have 0.46 and 0.18 states per eV and atom, with root-mean-square velocities of 3.19 and 4.42 × 10⁵ m/s. With one relaxation time, the current's spin polarisation is 15%, in favour of the majority spin.", "The remaining notes are on the crystal's structure and ground state.", "The magnetic order is undecided, since the lowest states are too close to rank with confidence. DFT often gives a metal weak moments that the real one lacks, so this one's may not be real."]}, "run_times": {"this_property": ["r²SCAN single point with band energies (6 atoms, 1,152 k-points, bands at 105 k-points, spin-polarised): 26 s on 4 vCPUs (AMD EPYC).", "r²SCAN single point with band energies, 2 runs (6 atoms, 1,152 k-points, spin-polarised): 9 s (bands at 320 k-points) and 14 s (bands at 234 k-points) on 16 vCPUs (AMD EPYC).", "BoltzTraP2, band interpolation and Boltzmann transport, 2 runs (6 atoms): 10 s (17 bands, 234 irreducible k-points) and 11 s (16 bands, 105 irreducible k-points) on 4 vCPUs (AMD EPYC).", "Together these used 9.3 vCPU-minutes."]}}